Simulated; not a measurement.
{"formula": "C30H24O4P2", "space_group": "P-1", "property": "band gap", "method": {"name": "HSE06, without phonons or spin–orbit coupling, but for the values that name the coupling", "program": "dft", "known_error": "In our tests on crystals of molecules or rare-gas atoms, HSE06's gap was 2 to 4.6 eV narrower than our G₀W₀'s and 3.8 narrower than one measured band gap, though 0.3 above one edge of absorption."}, "notes": ["HSE06's band edges were sought on its k-mesh, at points where the ground state's bands lie at or near their edges, and where its own levels pointed to a narrower gap. So a place that symmetry doesn't fix is usually taken from those bands, and is only rough.", "Coordinates of k are in the reciprocal axes of the conventional cell."], "structure": {"cell": {"a": 7.357, "b": 8.512, "c": 9.647, "alpha": 90.73, "beta": 92.87, "gamma": 96.63}, "sites": [["C", "2i", 0.009, 0.3261, 0.3633], ["C", "2i", 0.0231, 0.1952, 0.5831], ["C", "2i", 0.0639, 0.7882, 0.5462], ["C", "2i", 0.0804, 0.3748, 0.9491], ["C", "2i", 0.1031, 0.6147, 0.0851], ["C", "2i", 0.1668, 0.4256, 0.403], ["C", "2i", 0.1843, 0.4878, 0.0338], ["C", "2i", 0.1825, 0.2945, 0.6229], ["C", "2i", 0.253, 0.4105, 0.5327], ["C", "2i", 0.3321, 0.9576, 0.8638], ["C", "2i", 0.3925, 0.0829, 0.7793], ["C", "2i", 0.4076, 0.8158, 0.8541], ["C", "2i", 0.3981, 0.0776, 0.3243], ["C", "2i", 0.4591, 0.2023, 0.2401], ["C", "2i", 0.4716, 0.9351, 0.3144], ["H", "2i", 0.0318, 0.8952, 0.347], ["H", "2i", 0.0587, 0.6617, 0.7379], ["H", "2i", 0.188, 0.8646, 0.5776], ["H", "2i", 0.183, 0.7047, 0.1504], ["H", "2i", 0.2234, 0.5149, 0.3331], ["H", "2i", 0.2281, 0.9716, 0.9373], ["H", "2i", 0.3275, 0.4791, 0.0592], ["H", "2i", 0.2945, 0.0926, 0.3981], ["H", "2i", 0.3628, 0.718, 0.9195], ["H", "2i", 0.3743, 0.4888, 0.5664], ["H", "2i", 0.4045, 0.3146, 0.2476], ["H", "2i", 0.4247, 0.8374, 0.3802], ["P", "2i", 0.3095, 0.2723, 0.7835], ["O", "2i", 0.1603, 0.2453, 0.9003], ["O", "2i", 0.4549, 0.4062, 0.8084]], "relaxed_in": "r²SCAN+rVV10", "starting_structure": "a measured one from the Crystallography Open Database"}, "values": {"band_gap_eV": 4.8, "gap_type": "indirect", "valence_top_at": "zone-boundary point k = (0, 0.5, 0)", "conduction_bottom_at": "zone-boundary point k = (0, 0, 0.5)", "least_direct_gap_eV": 4.86, "least_direct_gap_at": "near k = (0.17, −0.5, 0.33)", "band_gap_with_spin_orbit_eV": 4.81}, "ground_state": {"method": "r²SCAN+rVV10", "program": "dft", "energy_above_hull_meV_per_atom": 178, "band_gap_eV": 3.98, "magnetic_order": "none"}, "notes_on_the_results": {"notes": ["The gap with spin–orbit coupling is HSE06's, plus the 0.01 eV that the coupling adds to the gap in r²SCAN on this structure."]}, "run_times": {"this_property": ["HSE06 single point with band energies (60 atoms, 12 k-points, bands at 7 k-points): 35 s on 32 vCPUs (Intel Xeon).", "r²SCAN single point, 2 runs (60 atoms): 11 s (20 k-points) and 16 s (60 k-points) on 16 vCPUs (Intel Xeon).", "r²SCAN single point with band energies, 2 runs (60 atoms, 20 k-points): 25 s (bands at 75 k-points) and 88 s (bands at 95 k-points) on 16 vCPUs (Intel Xeon).", "r²SCAN+SOC single point with band energies (60 atoms, 20 k-points, with a search for the band edges over many further k-points): 34 s on 16 vCPUs (Intel Xeon).", "Together these used 65 vCPU-minutes.", "Of these, the runs added for a study of the band edges with spin–orbit coupling (methods run: r²SCAN, r²SCAN+SOC) used 46 vCPU-minutes.", "A calculation may also rest on runs that weren't added for it."]}}